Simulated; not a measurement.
{"formula": "GdTaO4", "space_group": "P2/c", "property": "shifts of the vibrations at Γ with pressure", "method": {"name": "harmonic modes at Γ, from force constants by displacements in r²SCAN, in cells with 2% less and more volume, with the shape and atoms relaxed, in the same magnetic order", "program": "The DFT code, with our own scripts for the modes and their slopes", "known_error": "We haven't tested a magnet's slopes against measurement, but in 14 insulators without moments, half of 62 measured slopes, all under 10 cm⁻¹ per GPa, were met within 0.4."}, "notes": ["A Grüneisen parameter is −d ln ν/d ln V, and a slope is that times the frequency over the bulk modulus, both at zero pressure and 0 K.", "In our tests, two codes' Grüneisen parameters differed by up to 0.15 for lines above 170 cm⁻¹, and mostly by up to 0.4 for those from 90 to 150, and none under 90 was compared. For a line near 90 cm⁻¹ that pressure softens fast, they were −5.9 and −4.4.", "Polar modes are taken at their transverse frequencies.", "The cell's angles change too, so the axes' changes needn't add up to the volume's.", "The values leave out spin–orbit coupling.", "The remaining notes are on the crystal's structure and ground state.", "In a wide-gap oxide of Ti, V, Nb, Ta, Mo or W, the gap in r²SCAN is typically 0 to 15% below the measured edge of absorption, by our tests.", "r²SCAN can choose the wrong magnetic order, or give one to a crystal that really has none."], "values": {"highest_mode_slope_cm-1_per_GPa": 3.4, "highest_mode_gruneisen_parameter": 0.65, "least_gruneisen_parameter_of_modes_from_50_cm-1": -1.8, "modes": [{"frequency_cm-1": 106, "symmetry": "Bg", "allowed_in": "Raman", "gruneisen_parameter": 2.5, "slope_cm-1_per_GPa": 1.7, "kinetic_energy_and_motion": "Gd 55%, Ta 42%"}, {"frequency_cm-1": 111, "symmetry": "Ag", "allowed_in": "Raman", "gruneisen_parameter": 2.8, "slope_cm-1_per_GPa": 2.0, "kinetic_energy_and_motion": "Gd 48%, Ta 42%"}, {"frequency_cm-1": 123, "symmetry": "Bg", "allowed_in": "Raman", "gruneisen_parameter": 1.6, "slope_cm-1_per_GPa": 1.2, "kinetic_energy_and_motion": "Gd 81%, Ta 18%"}, {"frequency_cm-1": 139, "symmetry": "Au", "allowed_in": "infrared", "gruneisen_parameter": 2.7, "slope_cm-1_per_GPa": 2.5, "kinetic_energy_and_motion": "Gd 59%, Ta 37%"}, {"frequency_cm-1": 141, "symmetry": "Bu", "allowed_in": "infrared", "gruneisen_parameter": 2.9, "slope_cm-1_per_GPa": 2.7, "kinetic_energy_and_motion": "Gd 52%, Ta 29%, O 18%"}, {"frequency_cm-1": 146, "symmetry": "Bg", "allowed_in": "Raman", "gruneisen_parameter": 2.5, "slope_cm-1_per_GPa": 2.4, "kinetic_energy_and_motion": "Ta 46%, Gd 42%"}, {"frequency_cm-1": 163, "symmetry": "Bu", "allowed_in": "infrared", "gruneisen_parameter": 3.7, "slope_cm-1_per_GPa": 3.9, "kinetic_energy_and_motion": "Gd 45%, O 33%, Ta 22%"}, {"frequency_cm-1": 175, "symmetry": "Bg", "allowed_in": "Raman", "gruneisen_parameter": 0.84, "slope_cm-1_per_GPa": 1.0, "kinetic_energy_and_motion": "O 53%, Ta 46%"}, {"frequency_cm-1": 181, "symmetry": "Ag", "allowed_in": "Raman", "gruneisen_parameter": 0.45, "slope_cm-1_per_GPa": 0.5, "kinetic_energy_and_motion": "Gd 46%, O 34%, Ta 20%"}, {"frequency_cm-1": 201, "symmetry": "Bu", "allowed_in": "infrared", "gruneisen_parameter": -1.8, "slope_cm-1_per_GPa": -2.4, "kinetic_energy_and_motion": "O 91%"}, {"frequency_cm-1": 225, "symmetry": "Ag", "allowed_in": "Raman", "gruneisen_parameter": 2.94, "slope_cm-1_per_GPa": 4.3, "kinetic_energy_and_motion": "O 77%, Ta 19%"}, {"frequency_cm-1": 263, "symmetry": "Au", "allowed_in": "infrared", "gruneisen_parameter": -0.34, "slope_cm-1_per_GPa": -0.6, "kinetic_energy_and_motion": "O 96%"}, {"frequency_cm-1": 264, "symmetry": "Bu", "allowed_in": "infrared", "gruneisen_parameter": 1.48, "slope_cm-1_per_GPa": 2.5, "kinetic_energy_and_motion": "O 67%, Gd 18%, Ta 16%"}, {"frequency_cm-1": 272, "symmetry": "Bg", "allowed_in": "Raman", "gruneisen_parameter": 1.33, "slope_cm-1_per_GPa": 2.3, "kinetic_energy_and_motion": "O 44%, Ta 38%, Gd 18%"}, {"frequency_cm-1": 272, "symmetry": "Ag", "allowed_in": "Raman", "gruneisen_parameter": 1.47, "slope_cm-1_per_GPa": 2.6, "kinetic_energy_and_motion": "O 86%"}, {"frequency_cm-1": 297, "symmetry": "Bu", "allowed_in": "infrared", "gruneisen_parameter": 0.95, "slope_cm-1_per_GPa": 1.8, "kinetic_energy_and_motion": "O 83%, Ta 15%; stretches Ta–O"}, {"frequency_cm-1": 320, "symmetry": "Au", "allowed_in": "infrared", "gruneisen_parameter": 0.64, "slope_cm-1_per_GPa": 1.3, "kinetic_energy_and_motion": "O 97%"}, {"frequency_cm-1": 335, "symmetry": "Bg", "allowed_in": "Raman", "gruneisen_parameter": 2.26, "slope_cm-1_per_GPa": 4.9, "kinetic_energy_and_motion": "O 98%"}, {"frequency_cm-1": 373, "symmetry": "Au", "allowed_in": "infrared", "gruneisen_parameter": 1.39, "slope_cm-1_per_GPa": 3.4, "kinetic_energy_and_motion": "O 92%"}, {"frequency_cm-1": 403, "symmetry": "Bu", "allowed_in": "infrared", "gruneisen_parameter": 1.18, "slope_cm-1_per_GPa": 3.1, "kinetic_energy_and_motion": "O 94%"}, {"frequency_cm-1": 409, "symmetry": "Bg", "allowed_in": "Raman", "gruneisen_parameter": 1.72, "slope_cm-1_per_GPa": 4.6, "kinetic_energy_and_motion": "O 98%"}, {"frequency_cm-1": 412, "symmetry": "Ag", "allowed_in": "Raman", "gruneisen_parameter": 0.55, "slope_cm-1_per_GPa": 1.5, "kinetic_energy_and_motion": "O 99%"}, {"frequency_cm-1": 500, "symmetry": "Bg", "allowed_in": "Raman", "gruneisen_parameter": 0.62, "slope_cm-1_per_GPa": 2.0, "kinetic_energy_and_motion": "O 99%; stretches Ta–O"}, {"frequency_cm-1": 501, "symmetry": "Ag", "allowed_in": "Raman", "gruneisen_parameter": 0.51, "slope_cm-1_per_GPa": 1.7, "kinetic_energy_and_motion": "O 100%; stretches Ta–O"}, {"frequency_cm-1": 522, "symmetry": "Bu", "allowed_in": "infrared", "gruneisen_parameter": 1.34, "slope_cm-1_per_GPa": 4.5, "kinetic_energy_and_motion": "O 90%; stretches Ta–O"}, {"frequency_cm-1": 533, "symmetry": "Au", "allowed_in": "infrared", "gruneisen_parameter": 1.13, "slope_cm-1_per_GPa": 3.9, "kinetic_energy_and_motion": "O 99%"}, {"frequency_cm-1": 603, "symmetry": "Au", "allowed_in": "infrared", "gruneisen_parameter": 1.13, "slope_cm-1_per_GPa": 4.4, "kinetic_energy_and_motion": "O 97%; stretches Ta–O"}, {"frequency_cm-1": 645, "symmetry": "Bg", "allowed_in": "Raman", "gruneisen_parameter": 0.99, "slope_cm-1_per_GPa": 4.1, "kinetic_energy_and_motion": "O 98%; stretches Ta–O"}, {"frequency_cm-1": 647, "symmetry": "Bu", "allowed_in": "infrared", "gruneisen_parameter": 1.03, "slope_cm-1_per_GPa": 4.3, "kinetic_energy_and_motion": "O 92%; stretches Ta–O"}, {"frequency_cm-1": 653, "symmetry": "Ag", "allowed_in": "Raman", "gruneisen_parameter": 0.95, "slope_cm-1_per_GPa": 4.0, "kinetic_energy_and_motion": "O 96%; stretches Ta–O"}, {"frequency_cm-1": 675, "symmetry": "Bg", "allowed_in": "Raman", "gruneisen_parameter": 1.07, "slope_cm-1_per_GPa": 4.7, "kinetic_energy_and_motion": "O 94%; stretches Ta–O"}, {"frequency_cm-1": 791, "symmetry": "Au", "allowed_in": "infrared", "gruneisen_parameter": 0.73, "slope_cm-1_per_GPa": 3.7, "kinetic_energy_and_motion": "O 100%; stretches Ta–O"}, {"frequency_cm-1": 808, "symmetry": "Ag", "allowed_in": "Raman", "gruneisen_parameter": 0.65, "slope_cm-1_per_GPa": 3.4, "kinetic_energy_and_motion": "O 97%; stretches Ta–O"}], "bulk_modulus_GPa": 154, "percent_change_of_axes_for_1_percent_of_volume": {"a": 0.23, "b": 0.54, "c": 0.23}}, "structure": {"cell": {"a": 5.167, "b": 5.515, "c": 5.356, "beta": 96.67}, "sites": [["Gd", "2e", 0, 0.2342, 0.25], ["Ta", "2f", 0.5, 0.6913, 0.25], ["O", "4g", 0.2535, 0.0877, 0.604], ["O", "4g", 0.2713, 0.437, 0.9921]], "relaxed_in": "r²SCAN", "starting_structure": "a calculated one from the Materials Project"}, "ground_state": {"method": "r²SCAN", "program": "dft", "energy_above_hull_meV_per_atom": 0, "magnetic_order": "antiferromagnetic"}, "notes_on_the_results": {"notes": ["A separate calculation of its harmonic spectrum, by frozen waves, found no imaginary mode at its own wavevectors."]}, "run_times": {"this_property": ["r²SCAN relaxation in a fixed cell, 9 runs (12 atoms, 280 k-points, spin-polarised): from 25 s (2 steps) to 83 s (4 steps) on 16 vCPUs (AMD EPYC), summing to 8.2 min.", "r²SCAN finite-difference Γ-point phonons with their ground state, 3 runs (12 atoms, 60 k-points, spin-polarised): 6.2 to 6.5 min each on 16 vCPUs (AMD EPYC), summing to 19 min.", "Together these used 7.3 vCPU-hours."]}}